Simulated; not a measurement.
{"formula": "BaPdAuIn2", "space_group": "P4/nmm", "property": "Mössbauer parameters", "of": {"nucleus": "197Au"}, "method": {"name": "r²SCAN", "program": "dft", "known_error": "Those of linear gold(I) were 11 to 38% too small, and those of square-planar gold(III) up to 1.9 mm/s off, most of all where the measured one is near zero."}, "notes": ["Spin–orbit coupling is left out, which can move the gradients at and beside Au and In. In our tests it moved some heavy elements' by next to nothing, and Bi's in Bi₂Se₃ by over half.", "The line was fitted to shifts from −1.47 to +2.45 mm/s, so one outside that range may be further off."], "values": {"sites": {"Au": {"isomer_shift_mm_per_s": null, "quadrupole_splitting_mm_per_s": -0.38, "Vzz_1e21_V_per_m2": -3.58, "asymmetry": 0, "Vzz_axis": "along c (towards a neighbouring In)"}}}, "structure": {"origin_choice": 2, "cell": {"a": 4.823, "c": 10.995}, "sites": [["Ba", "2c", 0.25, 0.25, 0.2385], ["Pd", "2a", 0.75, 0.25, 0], ["Au", "2c", 0.25, 0.25, 0.6369], ["In", "2b", 0.75, 0.25, 0.5], ["In", "2c", 0.25, 0.25, 0.8909]], "relaxed_in": "r²SCAN", "starting_structure": "a calculated one from the Open Quantum Materials Database"}, "ground_state": {"method": "r²SCAN", "program": "dft", "energy_above_hull_meV_per_atom": 2, "magnetic_order": "none"}, "notes_on_the_results": {"notes": ["The parameters are for atoms at rest. Velocities are for the γ ray of 77.3 keV. The splitting has the sign of eQVzz, for the ground level's tabulated quadrupole moment Q of +547 mb (Stone, IAEA, INDC(NDS)-0833, 2021).", "At Au the isomer shift comes out as +4.22 mm/s.", "At Au, a coarser mesh of k-points changes the quadrupole splitting by 0.03 mm/s.", "By Löwdin's projections in the DFT code, Au's d orbitals hold 9.64 electrons, and dxy + dx²−y² − (dxz + dyz)/2 − dz² is −0.01, with z along the axis of Vzz. These counts move charge from anions to cations, so they compare only between sites with like neighbours, and to about 0.03 electron. A positive imbalance makes Vzz more positive, but uneven p orbitals, which aren't counted, often outweigh it.", "The isomer shift is against a source in Pt, from the density at the nucleus by a straight line that is fitted to the measured shifts of 12 sites. It misses those by nearly a fifth of their range, so the shift isn't given as a value."]}, "run_times": {"this_property": ["r²SCAN single point with electric field gradients (10 atoms, 1,568 k-points): 45 s on 4 vCPUs (AMD EPYC).", "r²SCAN single point with electric field gradients on a coarser k-mesh as a check (10 atoms, 726 k-points): 65 s on 4 vCPUs (Intel Xeon).", "r²SCAN single point (10 atoms, 384 k-points): 36 s on 4 vCPUs (AMD EPYC).", "Together these used 9.7 vCPU-minutes."]}}